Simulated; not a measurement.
{"step": "Al(C2H5)3* + ZrF4* → Al(C2H5)3F* + ZrF3*", "face": "D0₂₃-ZrAl₃(110)", "about": "Part of a network of reactions for the thermal atomic layer deposition of ZrAl3 on itself. The slab was cut from the crystal at rev-vdW-DF2's lattice (a = 4.007, c = 17.296 Å), and is 8.6 Å thick, with its lowest 57% of atoms held and Al outermost. In rev-vdW-DF2 it had the lowest surface energy of 26 endings of 5 low-index faces that aren't polar, each in its smallest cell, at chemical potentials midway between those of the film's equilibria with its two neighbouring solids. In rev-vdW-DF2's tests of this slab with Cl, CO and an adatom, a finer k-mesh than the energies' moved an energy of adsorption by up to 0.03 eV (1.9%), a wider cell (where the site was the same) by 0.01 eV (0.7%), and more held layers by 0.05 eV (3.6%), where the percentages are of those energies' mean size. The film is taken to be this form of the crystal, though it may grow in another, or be amorphous.", "method": "Plane-wave PAW DFT in our DFT code. rev-vdW-DF2 made the structures and vibrations, from starts that learned potentials proposed, and r²SCAN+rVV10, optB88-vdW and RPBE are single points on those structures. optB88-vdW is close kin to rev-vdW-DF2, so their agreement shows little, and RPBE has no dispersion, so it binds large fragments too weakly. A star marks what is adsorbed. Each fragment is alone in its cell on a clean face, where a film that grows is crowded and rough. Energies are electronic, with no zero-point energy unless they say so. The slab is Al110Zr30, with its lowest 80 atoms held, in a cell of 2.45 nm² by 27.5 Å, with a dipole correction. Its k-mesh is 2×2 shifted for structures and 2×2 shifted for energies, which are extrapolated from a Gaussian smearing of 0.2 eV. Each energy had a search for lower electronic states. rev-vdW-DF2's also tested for a magnet, and the other methods have spin only where it found one. Wavenumbers are with the slab held still, so by the reduced mass the stretch of a bond to one of its atoms is too low, by up to about half where that atom is much the lighter. Reactants and products are each at their lowest found, and apart, from runs that aren't among those timed here. For a metal complex that any cycle doses, a whole silane, H2, O2, O3 and N2O, that is only among the forms in which it lands from the gas. Atoms count as bonded within 1.22 times the sum of their covalent radii plus 0.1 Å, and hollows of different stacking aren't told apart.", "search": "The learned potential PET-MAD began 36 scans and 80 guesses with the bonds half made, and refined the lowest, which it also tried at 24 other places. Another learned potential climbed from 32 copies of the lowest tops. DFT tried 2 of the lowest paths, and a lower one may exist. Moves between sites and conformers are taken to be faster than the step. One calculator jumped between all these structures, which is the likely cause of any warning on its trajectory's energy.", "known_errors": ["Against 15 barriers of small molecules on Ru, Rh, Ir and NiAl, derived from measurements (three are those of functionals that match molecular beams, one of them RPBE), the mean absolute error was 0.41 eV (46% of the mean size) in rev-vdW-DF2, 0.50 (55%) in r²SCAN+rVV10, 0.35 (39%) in optB88-vdW and 0.16 (18%) in RPBE. On average rev-vdW-DF2 put the 7 from the gas 0.56 eV (77%) too low, the 5 splittings on the surface 0.29 eV (31%) too low and the 3 recombinations 0.28 eV (22%) too high. In rev-vdW-DF2, 29 differences between them of over 0.2 eV (0.87 on average) were 58% off, and 86% had the right sign. So rev-vdW-DF2 missed our pass mark (0.2 eV and 25%, with differences under 50% off and 85% right in sign). RPBE met it. Trends between faces are barely tested. No measured case had a halogen, a precursor or a large ligand, or was on Mo or a silicide.", "In all 26 whole reactions that were checked against tabulated enthalpies (of metal halides, carbonyls and RuO₄), all four methods put the way from the gaseous precursor to the film too far uphill, by a mean 1.6 to 1.9 eV a molecule (47% to 57% of the mean size). Their spread doesn't show this error, and how it's shared among the steps is unknown.", "A random 162 steps were searched again on PET-MAD alone, about three times as hard and from another seed. In rev-vdW-DF2 its top was over 0.1 eV lower (about 14% of a typical barrier) in 24, and that much higher in 11. Only 10 of the lower ones were converged saddles that lead to the products, and those were at most 0.5 eV lower.", "As a test of the program alone, VASP made r²SCAN+rVV10 single points on the same structures for 1099 steps of smaller fragments without spin. Its barriers differed from our DFT code's by a mean 0.004 eV (0.6% of their mean size), and by at most 0.03."], "outcome": "The top is a saddle that was converged on DFT's forces, with a negative curvature along its mode. DFT relaxations from its two sides gave the structures before and after it. Those could stop at 0.05 eV/Å, so either may be a shelf and no true minimum.", "top_above_the_reactants_eV": {"rev-vdW-DF2": 1.57, "r²SCAN+rVV10": 1.72, "optB88-vdW": 1.39, "RPBE": 1.03, "range": "0.69 eV, 48% of their mean size (0.33 eV without RPBE)"}, "reaction_energy_eV": {"rev-vdW-DF2": 0.77, "r²SCAN+rVV10": 0.86, "optB88-vdW": 0.6, "RPBE": 0.19, "range": "0.67 eV, 111% of their mean size (0.26 eV without RPBE)", "signs": "agree"}, "rates": {"about": "By transition-state theory, at kT/h over the highest in free energy of the top and the two sides, with no tunnelling, diffusion or count of equivalent paths. Where two fragments meet, a constant is per site, and is to be multiplied by both coverages. The adsorbate's atoms vibrate harmonically on a rigid slab, with imaginary modes and those under 50 cm⁻¹ raised to that, which understates the entropy of what is loosely bound.", "°C": [200, 300, 400], "forward": {"rev-vdW-DF2_zero_point_change_to_the_top_eV": 0.01, "rev-vdW-DF2_prefactor_over_the_top_at_300_°C_per_s": "5.5e+14", "log10_rate_constant_per_s": {"rev-vdW-DF2": [-2.0, 0.9, 3.0], "r²SCAN+rVV10": [-3.7, -0.4, 1.8], "optB88-vdW": [-0.2, 2.4, 4.3], "RPBE": [3.7, 5.6, 7.0], "range": [7.4, 6.0, 5.2], "range_without_RPBE": [3.5, 2.8, 2.5]}}, "backward": {"rev-vdW-DF2_zero_point_change_to_the_top_eV": 0.01, "rev-vdW-DF2_prefactor_over_the_top_at_300_°C_per_s": "8.0e+12", "log10_rate_constant_per_s": {"rev-vdW-DF2": [4.3, 5.8, 6.9], "r²SCAN+rVV10": [3.6, 5.2, 6.4], "optB88-vdW": [4.4, 5.9, 6.9], "RPBE": [3.9, 5.5, 6.6], "range": [0.8, 0.7, 0.5], "range_without_RPBE": [0.8, 0.7, 0.5]}}}, "in_rev-vdW-DF2": {"apart": {"Al(C2H5)3*": "Al to 2 Al and 1 Zr; C to 1 Al (×2)", "ZrF4*": "Zr to 4 Al and 1 Zr; F to 1 Al (×4)", "Al(C2H5)3F*": "C to 1 Al; F to 1 Al", "ZrF3*": "Zr to 5 Al; F to 1 Al (×2)"}, "along_the_path": {"before": {"eV_against_the_top_on_the_structures_mesh": -0.58, "parting_Zr23–F27_Å": 2.13, "forming_Al1–F27_Å": 3.19, "bonded": "Al to 2 Al and 1 Zr; C to 1 Al (×2); Zr to 3 Al and 1 Zr; F to 1 Al (×2)"}, "top": {"eV_against_the_top_on_the_structures_mesh": 0.0, "parting_Zr23–F27_Å": 2.28, "forming_Al1–F27_Å": 2.57, "bonded": "Zr to 4 Al and 1 Zr; F to 1 Al (×2)"}, "after": {"eV_against_the_top_on_the_structures_mesh": -0.57, "parting_Zr23–F27_Å": 3.25, "forming_Al1–F27_Å": 1.85, "bonded": "Zr to 4 Al and 1 Zr; F to 1 Al (×3)"}}, "at_the_top": {"bonds_to_the_slab_Å": {"Zr23–Al(s)": [3.14, 3.17, 3.48, 3.5], "Zr23–Zr(s)": [3.35], "F26–Al(s)": [1.83], "F27–Al(s)": [1.83]}, "own_bonds_Å": {"Al1–C2": 1.99, "C2–C5": 1.54, "Al1–C9": 2.01, "C9–C12": 1.53, "Al1–C16": 1.97, "C16–C19": 1.54, "C9–Zr23": 2.89, "H10–Zr23": 2.36, "Zr23–F24": 1.93, "Zr23–F25": 1.93, "Zr23–F26": 2.13, "Zr23–F27": 2.28}, "bader_charge_e": -0.98, "bader_charges_e": {"Al1": 2.23, "C2": -0.67, "C5": 0.03, "C9": -0.63, "C12": 0.04, "C16": -0.67, "C19": 0.04, "Zr23": 2.2, "F24": -0.7, "F25": -0.67, "F26": -0.87, "F27": -0.92}, "work_function_eV": {"clean": 4.21, "with_it": 4.32}, "d_band_centre_of_the_bonded_atoms_when_clean_eV": 1.24, "largest_move_of_a_slab_atom_Å": 0.14, "wavenumbers_cm-1": "45i 25 34 42 50 57 57 59 72 75 83 90 95 104 114 136 155 172 188 193 196 201 202 215 256 274 283 319 366 407 409 473 565 582 587 596 602 662 734 877 886 897 906 917 938 964 997 1010 1113 1138 1184 1202 1212 1220 1359 1362 1368 1379 1389 1431 1438 1443 1448 1453 1456 1458 2627 2854 2880 2895 2910 2912 2917 2926 2929 2964 2978 2984 2987 2996 3006", "structure_Å": "Al1 0.00 0.00 3.31; C2 1.79 0.60 2.68; H3 1.67 1.60 2.21; H4 2.16 -0.08 1.88; C5 2.82 0.68 3.82; H6 3.81 1.03 3.46; H7 2.50 1.38 4.61; H8 2.98 -0.30 4.29; C9 -0.20 -1.99 3.48; H10 -0.20 -2.29 2.39; H11 -1.19 -2.19 3.94; C12 0.88 -2.85 4.15; H13 1.87 -2.67 3.69; H14 0.67 -3.92 4.07; H15 0.97 -2.60 5.22; C16 -1.18 1.34 4.15; H17 -1.37 2.11 3.38; H18 -0.57 1.87 4.91; C19 -2.50 0.86 4.77; H20 -3.07 1.69 5.21; H21 -2.34 0.12 5.56; H22 -3.15 0.38 4.02; Zr23 -2.41 -2.92 1.87; F24 -1.51 -4.56 2.37; F25 -3.51 -2.23 3.29; F26 -4.20 -4.05 1.61; F27 -2.01 -0.68 1.86; Zr(s) -2.01 -2.89 -1.46; Al(s) -2.07 -0.35 0.06; Al(s) 0.31 -1.88 -0.07; Al(s) -1.91 -5.56 -0.34; Al(s) -4.45 -4.11 -0.20"}}, "notes": ["Whatever has over nine atoms other than H is in a wider cell than the rest. Each energy is taken against its own cell's clean slab."], "run_times": ["a search for a fragment's poses with the learned potential PET-MAD (162 atoms): 4,251 s on 16 vCPUs (Intel Xeon).", "a search for a step's saddles with the learned potential PET-MAD (167 atoms): 10,680 s on 16 vCPUs (Intel Xeon).", "rev-vdW-DF2 search for a saddle and its ends in our DFT code, with the learned potential PET-MAD choosing the steps, 2 runs (167 atoms): 2,181 to 8,247 s each on 16 vCPUs (AMD EPYC, Intel Xeon).", "rev-vdW-DF2 relaxation of a slab in our DFT code (140 atoms): 65 s on 16 vCPUs (AMD EPYC).", "rev-vdW-DF2 single point on a slab in our DFT code, with a search for lower electronic states, 3 runs (140 to 167 atoms): 54 to 856 s each on 16 vCPUs (AMD EPYC, Intel Xeon).", "r²SCAN+rVV10 single point on a slab in our DFT code, with a search for lower electronic states, 2 runs (140 to 167 atoms): 299 to 318 s each on 16 vCPUs (Intel Xeon).", "optB88-vdW single point on a slab in our DFT code, with a search for lower electronic states, 2 runs (140 to 167 atoms): 73 to 87 s each on 16 vCPUs (AMD EPYC, Intel Xeon).", "RPBE single point on a slab in our DFT code, with a search for lower electronic states, 2 runs (140 to 167 atoms): 33 to 49 s each on 16 vCPUs (AMD EPYC).", "searches for saddles and their ends with a learned potential, and not DFT (167 atoms): 56 s on one shared H100.", "rev-vdW-DF2 relaxation of a held top in our DFT code, with the learned potential PET-MAD choosing the steps (167 atoms): 167 s on 16 vCPUs (AMD EPYC).", "rev-vdW-DF2 force constants of an adsorbate by finite differences in our DFT code, 5 runs (167 atoms): 1,057 to 4,139 s each on 16 vCPUs (Intel Xeon)."]}